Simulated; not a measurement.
{"subject": "Si₃Ge with Bi on 4.17% of the Si sites (1.5×10²¹ cm⁻³)", "series": ["Dopants on 4.17% of the Si sites of Si₃Ge (1.5×10²¹ cm⁻³)", "Bi on Si in Si₃Ge"], "host": {"name": "Si₃Ge", "space_group": "P-4m2", "conventional_vectors_ang": {"a": [0.0, -3.886, 0.0], "b": [3.886, 0.0, 0.0], "c": [0.0, 0.0, 5.493]}, "about": "Its lattice was relaxed beforehand in our DFT code, with r²SCAN. It's an ordered model of an alloy whose real crystals are usually disordered.", "conduction_edge_at": "M", "valence_edge_at": "Γ"}, "cell": {"about": "One neutral dopant in a periodic cell with the undoped lattice, so the dopants form an ordered array, all of them substitutional, with no pairs, clusters or compensating defects. It doesn't show whether so much can be dissolved, or how much of it would be active in a real sample. In particular, one neutral dopant can't form a negative DX centre by taking another's electron.", "formula": "Ge8Si23Bi", "nearest_dopants_apart_ang": 9.5, "vectors_ang": [[0.0, 7.771, 5.493], [7.771, 0.0, -5.493], [0.0, 7.771, -5.493]]}, "structure": {"method": "r²SCAN in VASP 6.6.1 (our patched build), on a k-mesh of 3×3×3, through Γ, with our own optimiser. PBEsol first relaxed 12 starts with no symmetry in a cell of 64 atoms: the dopant on each of the 2 distinct sites, and on the best one or two, with its neighbours moved out or in, with a bond broken in either of two ways, and shaken. r²SCAN then relaxed the lowest few there, each with the symmetry that it nearly had, and the best once more with no symmetry and a bond stretched. The lowest, and up to three others that might be lower at this concentration, were then relaxed in this cell. A form with less symmetry is taken only if it's lower by about 0.03 eV. In r²SCAN, a dopant whose valence differs from the replaced atom's began with a moment, and unless one is given lost it, or was lower without it. A hybrid's own relaxation, which wasn't run, might trap a carrier that this leaves free.", "site": "Si 2g, beside 2 Si and 2 Ge", "point_group": "mm2", "keeps_the_site's_symmetry": true, "dopant's_move_ang": 0.01, "bonds_ang": ["Si 2.632", "Si 2.632", "Ge 2.673", "Ge 2.673"], "the_replaced_atom's_bonds_ang": ["Si 2.362", "Si 2.362", "Ge 2.396", "Ge 2.396"], "atoms_near_the_dopant_ang": ["Bi 0.000 0.000 0.000", "Si 2.160 0.000 1.504", "Si -2.160 0.000 1.504", "Ge 0.000 -2.174 -1.556", "Ge 0.000 2.174 -1.556", "Si 1.962 -1.973 2.731", "Si -1.962 1.972 2.731", "Si 1.962 1.972 2.731", "Si -1.962 -1.973 2.731", "Si 0.000 3.937 0.031", "Si 0.000 -3.937 0.031", "Si 3.940 0.000 0.003", "Si -3.940 0.000 0.003", "Si -1.981 -1.959 -2.838", "Si 1.981 -1.959 -2.838", "Si -1.981 1.959 -2.838", "Si 1.981 1.959 -2.838"], "other_forms": [{"energy_over_it_eV": 0.17, "site": "Si 1c, beside 4 Si", "point_group": "-42m", "keeps_the_site's_symmetry": true, "dopant's_move_ang": 0.0, "bonds_ang": ["Si 2.630", "Si 2.630", "Si 2.630", "Si 2.630"]}], "notes": ["Another site or form lies close, and the other methods might prefer it."]}, "lattice_strain": {"method": "r²SCAN in VASP 6.6.1 (our patched build): the doped cell's stress, less the undoped cell's and corrected for the plane waves' cutoff and the forces left on its atoms, over the host's stiffness. This is the strain that would free the cell, to first order, averaged over the dopant's orientations. It includes the free carriers' own effect. The bands below are at the undoped lattice, and the gap's further change is the undoped host's under this strain, in r²SCAN.", "known_error": "Against measured lattices, for 17 dopants in Si, Ge, diamond, GaAs, GaSb and two oxides, the median error in the strain over the dopants' density was 0.25 Å³, or 9%, with every sign right, which passed our check. In those oxides, Nb's in SrTiO₃ was 1% too large, and Sn's in In₂O₃ 37% too small. It has no layered host. ", "mean_linear_strain_percent": 0.738, "by_axis_percent": {"across c": 0.715, "along c": 0.784}, "linear_strain_over_the_dopants'_density_ang3": 4.9, "gap's_further_change_eV": 0.04}, "bands": {"method": "Each method is a self-consistent run in VASP 6.6.1 (our patched build) on the structure above, with a Gaussian smearing of 0.08 eV and no spin–orbit coupling. Our own script unfolds its orbitals by projecting them on the host's Bloch states. A doped cell's band edge is where most of the weight of the host's edge state has gone, so the dopant's own states may lie in the gap beyond it. Where the dopant splits degenerate states, an edge or valley is the mean of those that fold onto one k-point of the cell. Changes are from the same cell with no dopant, and an edge's own shift is against the mean potential at the cores of the host's atoms beyond the dopant's neighbours. A share on an atom is that of the weight within all the atoms' spheres. Carriers count as free where over half of their orbital (or 35%, if that gives a whole number of them) lies on the host's few states nearest the edge, or nearly all on its nearest dozen, and the edge itself holds some. Two filled orbitals that share one such state evenly count as one. The plane waves reach 330 eV, with the PAW files Bi_d_GW, Ge_GW and Si_GW. The undoped host's Fermi surface for that many carriers comes from fine k-meshes of its primitive cell, in the same method, at 0 K, and gives the rigid bands' values. The unfolded band's shift and slope at 4 pairs of k-points then give the values with the dopant, and those with the same carriers in a uniform background in its place. Those points lie away from the array's Bragg planes, on HSE06's surface for the nearest of 0.5, 1, 2 or 3 carriers in the cell. An ordered array also slows an orbital just by mixing in the host's states that it folds nearby, as a random alloy wouldn't. So the slope is divided by that which the same mixture of up to 14 of the nearest would have in the rigid bands. The Fermi level and the edges keep the array's repulsion between those states, except among nearly level ones, whose mean is taken. The optical mass is ne²/ε₀ωp², with ωp unscreened, so a measured plasma edge lies lower by about √ε∞. It has no enhancement by phonons. None of these functionals has the carriers' dynamical screening, which narrows a real doped crystal's gap, and only the hybrid has part of their exchange.", "known_error": "The masses missed our check against measured plasma energies: for 10 pairs of host and dopant, HSE06's median error was 32%, and the meta-GGAs' 19 to 34%. In HSE06, Mo in In₂O₃ got no mass, and counts as a miss. P in Ge was within 1%, Sn in In₂O₃ about 10% too light, C in GaAs 45% too heavy, and Nb in SrTiO₃ 65% too light. Two labs' masses for Al in ZnO themselves differ by a factor of 1.8. The rise of the absorption edge, or of the Fermi level over the valence edge, missed our check: for 10 donors in oxides and GaN, HSE06's was always above the measured one, by a median of 0.24 eV, or 82%, and the meta-GGAs' by 0.23 to 0.29 eV. It had the right order in 39 of the 41 pairs of one lab's samples that differ by over 0.05 eV. The gap's narrowing by carriers missed our check: for Si in β-Ga₂O₃ and Zn in GaAs, HSE06 gave only about 12% of that inferred from measurements, and the meta-GGAs about 5%. In our tests on F in ZnO and Al in Si, a cutoff of 620 eV with finer grids moved the meta-GGAs' change of gap, Fermi level and mass by at most 1%. For Al in 54 atoms of Si, a finer k-mesh moved HSE06's by 3%, 1% and under 1%. The array's shape matters. For 147 dopants in two shapes of cell, scaled to one concentration, r²SCAN's change of gap differed by a median of 0.012 eV (28% of it), and for one in ten by over 0.04 eV, or more than its own size. Between two shapes of cell, for 120 donors and acceptors in r²SCAN, the dopant's effect on the Fermi level differed by a median of 0.006 eV (2% of its depth), and for one in ten by over 0.04 eV (9%). Its effect on the mass differed by under 4% of the mass for nine in ten. ", "HSE06, a screened hybrid": {"k_mesh": "2×2×2, shifted off Γ", "spin": "It was run without spin.", "outcome": "Each dopant gives 1 free electron to the host's conduction band, or 1.5×10²¹ cm⁻³.", "undoped_gap_eV": 0.905, "gap_change_eV": -0.066, "conduction_edge": {"shift_eV": -0.111, "weight_kept_percent": 95, "on_the_dopant_percent": 2.7}, "valence_edge": {"shift_eV": -0.045, "weight_kept_percent": 96, "on_the_dopant_percent": 6.2}, "next_valleys": [{"band": "conduction", "at": "0.33 of the way from Γ to Z", "from_the_edge_when_undoped_eV": 0.18, "change_eV": -0.087}], "free_electrons": {"with_the_dopant": {"fermi_level_above_the_conduction_edge_eV": 0.463, "fermi_level_above_the_valence_edge_eV": 1.302, "optical_mass_in_electron_masses": 0.447, "unscreened_plasma_energy_eV": 2.16}, "undoped_in_a_uniform_background": {"gap_change_eV": -0.058, "fermi_level_above_the_conduction_edge_eV": 0.549, "optical_mass_in_electron_masses": 0.437, "unscreened_plasma_energy_eV": 2.18}, "undoped_with_rigid_bands": {"fermi_level_above_the_conduction_edge_eV": 0.54, "optical_mass_in_electron_masses": 0.445, "optical_mass_by_axis": {"across c": 0.434, "along c": 0.469}, "unscreened_plasma_energy_eV": 2.16, "states_at_the_fermi_level_per_eV_cm3": 6.8e+21}}, "band_at_the_fermi_surface": {"slope_over_the_undoped_band's": 1.0, "at_each_pair_of_k_points": [1.0, 0.93, 1.02, 1.02], "with_only_the_seven_nearest_put_down_to_the_array": 0.97, "with_the_array's_own_slowing": 0.96, "weight_kept_percent": 86, "on_the_dopant_percent": 9.2, "mostly_in_its_shell": "s", "on_the_replaced_atom_when_undoped_percent": 3.0}}, "r²SCAN, a meta-GGA": {"k_mesh": "6×6×6, shifted off Γ", "spin": "It was run without spin.", "outcome": "Each dopant gives 1 free electron to the host's conduction band, or 1.5×10²¹ cm⁻³.", "undoped_gap_eV": 0.553, "gap_change_eV": -0.007, "conduction_edge": {"shift_eV": -0.06, "weight_kept_percent": 93, "on_the_dopant_percent": 2.4}, "valence_edge": {"shift_eV": -0.052, "weight_kept_percent": 95, "on_the_dopant_percent": 6.2}, "next_valleys": [{"band": "conduction", "at": "0.33 of the way from Γ to Z", "from_the_edge_when_undoped_eV": 0.189, "change_eV": -0.091}], "free_electrons": {"with_the_dopant": {"fermi_level_above_the_conduction_edge_eV": 0.451, "fermi_level_above_the_valence_edge_eV": 0.996, "optical_mass_in_electron_masses": 0.471, "unscreened_plasma_energy_eV": 2.1}, "undoped_in_a_uniform_background": {"gap_change_eV": -0.006, "fermi_level_above_the_conduction_edge_eV": 0.534, "optical_mass_in_electron_masses": 0.459, "unscreened_plasma_energy_eV": 2.13}, "undoped_with_rigid_bands": {"fermi_level_above_the_conduction_edge_eV": 0.539, "optical_mass_in_electron_masses": 0.459, "optical_mass_by_axis": {"across c": 0.445, "along c": 0.491}, "unscreened_plasma_energy_eV": 2.13, "states_at_the_fermi_level_per_eV_cm3": 7e+21}, "rigid_bands'_change_with_spin_orbit_coupling": {"fermi_level's_depth_eV": 0.0, "optical_mass_percent": 0}}, "band_at_the_fermi_surface": {"slope_over_the_undoped_band's": 0.97, "at_each_pair_of_k_points": [0.96, 0.91, 1.0, 1.0], "with_only_the_seven_nearest_put_down_to_the_array": 0.95, "with_the_array's_own_slowing": 0.94, "weight_kept_percent": 86, "on_the_dopant_percent": 8.7, "mostly_in_its_shell": "s", "on_the_replaced_atom_when_undoped_percent": 3.0}}, "TASK, a meta-GGA made for band gaps": {"k_mesh": "6×6×6, shifted off Γ", "spin": "It was run without spin.", "outcome": "Each dopant gives 1 free electron to the host's conduction band, or 1.5×10²¹ cm⁻³.", "undoped_gap_eV": 0.756, "gap_change_eV": -0.038, "conduction_edge": {"shift_eV": -0.089, "weight_kept_percent": 95, "on_the_dopant_percent": 2.5}, "valence_edge": {"shift_eV": -0.051, "weight_kept_percent": 96, "on_the_dopant_percent": 6.2}, "next_valleys": [{"band": "conduction", "at": "0.33 of the way from Γ to Z", "from_the_edge_when_undoped_eV": 0.254, "change_eV": -0.109}], "free_electrons": {"with_the_dopant": {"fermi_level_above_the_conduction_edge_eV": 0.507, "fermi_level_above_the_valence_edge_eV": 1.226, "optical_mass_in_electron_masses": 0.471, "unscreened_plasma_energy_eV": 2.1}, "undoped_in_a_uniform_background": {"gap_change_eV": -0.044, "fermi_level_above_the_conduction_edge_eV": 0.622, "optical_mass_in_electron_masses": 0.449, "unscreened_plasma_energy_eV": 2.15}, "undoped_with_rigid_bands": {"fermi_level_above_the_conduction_edge_eV": 0.611, "optical_mass_in_electron_masses": 0.452, "optical_mass_by_axis": {"across c": 0.436, "along c": 0.487}, "unscreened_plasma_energy_eV": 2.14, "states_at_the_fermi_level_per_eV_cm3": 6.1e+21}}, "band_at_the_fermi_surface": {"slope_over_the_undoped_band's": 0.96, "at_each_pair_of_k_points": [0.9, 0.88, 1.0, 1.0], "with_only_the_seven_nearest_put_down_to_the_array": 0.93, "with_the_array's_own_slowing": 0.9, "weight_kept_percent": 83, "on_the_dopant_percent": 9.7, "mostly_in_its_shell": "s", "on_the_replaced_atom_when_undoped_percent": 3.0}}, "LAK, a meta-GGA made for gaps and bonding": {"k_mesh": "6×6×6, shifted off Γ", "spin": "It was run without spin.", "outcome": "Each dopant gives 1 free electron to the host's conduction band, or 1.5×10²¹ cm⁻³.", "undoped_gap_eV": 0.929, "gap_change_eV": -0.039, "conduction_edge": {"shift_eV": -0.071, "weight_kept_percent": 96, "on_the_dopant_percent": 2.8}, "valence_edge": {"shift_eV": -0.032, "weight_kept_percent": 96, "on_the_dopant_percent": 6.5}, "next_valleys": [{"band": "conduction", "at": "0.33 of the way from Γ to Z", "from_the_edge_when_undoped_eV": 0.156, "change_eV": -0.095}], "free_electrons": {"with_the_dopant": {"fermi_level_above_the_conduction_edge_eV": 0.404, "fermi_level_above_the_valence_edge_eV": 1.294, "optical_mass_in_electron_masses": 0.488, "unscreened_plasma_energy_eV": 2.06}, "undoped_in_a_uniform_background": {"gap_change_eV": 0.001, "fermi_level_above_the_conduction_edge_eV": 0.492, "optical_mass_in_electron_masses": 0.472, "unscreened_plasma_energy_eV": 2.1}, "undoped_with_rigid_bands": {"fermi_level_above_the_conduction_edge_eV": 0.499, "optical_mass_in_electron_masses": 0.472, "optical_mass_by_axis": {"across c": 0.455, "along c": 0.507}, "unscreened_plasma_energy_eV": 2.1, "states_at_the_fermi_level_per_eV_cm3": 7.3e+21}}, "band_at_the_fermi_surface": {"slope_over_the_undoped_band's": 0.97, "at_each_pair_of_k_points": [0.94, 0.9, 1.0, 1.0], "with_only_the_seven_nearest_put_down_to_the_array": 0.93, "with_the_array's_own_slowing": 0.91, "weight_kept_percent": 81, "on_the_dopant_percent": 10.0, "mostly_in_its_shell": "s", "on_the_replaced_atom_when_undoped_percent": 3.0}}, "agreement": "The methods agree on the number of free carriers. At the undoped lattice the gap narrows in HSE06, TASK and LAK, and changes by no more than 0.01 eV in r²SCAN. Against the rigid bands', the optical mass changes by no more than 8% in HSE06, r²SCAN, TASK and LAK."}, "run_times": ["PBEsol relaxation of a doped cell in VASP, 12 runs (64 atoms): 245 to 478 s each on 8 vCPUs (AMD EPYC, Intel Xeon).", "r²SCAN relaxation of a doped cell in VASP, 2 runs (64 atoms): 1,061 to 1,291 s each on 32 vCPUs (AMD EPYC).", "r²SCAN relaxation of a doped cell in VASP (64 atoms): 567 s on 16 vCPUs (Intel Xeon).", "r²SCAN relaxation of a doped cell in VASP, 2 runs (32 atoms): 338 to 408 s each on 8 vCPUs (AMD EPYC).", "r²SCAN bands of the doped cell in VASP (32 atoms): 402 s on 16 vCPUs (AMD EPYC).", "r²SCAN stress of the doped cell in VASP (32 atoms): 605 s on 16 vCPUs (AMD EPYC).", "r²SCAN stress of the undoped cell in VASP (32 atoms): 697 s on 8 vCPUs (AMD EPYC).", "r²SCAN bands of the undoped cell in VASP (32 atoms): 266 s on 16 vCPUs (AMD EPYC).", "r²SCAN bands of the undoped cell with carriers in a uniform background in VASP (32 atoms): 327 s on 16 vCPUs (AMD EPYC).", "TASK bands of the doped cell in VASP (32 atoms): 496 s on 16 vCPUs (AMD EPYC).", "TASK bands of the undoped cell in VASP (32 atoms): 283 s on 16 vCPUs (Intel Xeon).", "TASK bands of the undoped cell with carriers in a uniform background in VASP (32 atoms): 297 s on 16 vCPUs (AMD EPYC).", "LAK bands of the doped cell in VASP (32 atoms): 490 s on 16 vCPUs (Intel Xeon).", "LAK bands of the undoped cell in VASP (32 atoms): 211 s on 16 vCPUs (Intel Xeon).", "LAK bands of the undoped cell with carriers in a uniform background in VASP (32 atoms): 517 s on 16 vCPUs (Intel Xeon).", "HSE06 bands of the doped cell in VASP (32 atoms): 927 s on 16 vCPUs (AMD EPYC).", "HSE06 bands of the undoped cell in VASP (32 atoms): 631 s on 16 vCPUs (AMD EPYC).", "HSE06 bands of the undoped cell with carriers in a uniform background in VASP (32 atoms): 541 s on 16 vCPUs (Intel Xeon)."]}